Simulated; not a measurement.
{"formula": "Ag2HgGeSeS3", "space_group": "Cm", "property": "point defect", "of": {"defect": "Se vacancy"}, "method": {"name": "DD-RSH-CAM supercell at one k-point, with the atoms held where r²SCAN left them after a search in PBEsol, and corrected for its size", "program": "VASP 6.6.1, with our DFT code for the band gap and the permittivities, and pydefect 0.10.1 for the correction", "known_error": "Seven anion vacancies' levels were 0.2 eV from measured ones on average."}, "notes": ["Those differ slightly, which adds to the error of any difference between the runs, and can by itself fail a check.", "VASP then ran DD-RSH-CAM on three of the defect's structures and on the perfect cell, with the atoms held. Those are the states that were stable in r²SCAN or might become so, and the hybrid hasn't tested any other charge. The valence-band top is the perfect cell's highest level, moved by r²SCAN's step from its k-point to the true top, and the gap of 1.3 eV is DD-RSH-CAM's by our DFT code. These values leave out spin–orbit coupling, which hardly changes the ground state's gap. DD-RSH-CAM's share of exact exchange falls from 100% at short range to 12% at long range, which is the inverse of the crystal's electronic permittivity, and is half way between at 0.4 Å.", "The remaining notes are on the crystal's structure and ground state.", "r²SCAN puts Cu's and Ag's filled d levels too high, so such a compound's gap is typically 0.6 to 1.1 eV too narrow, and can close."], "caution": "Some of these results are doubtful; see the notes after them.", "structure": {"cell": {"a": 8.126, "b": 7.978, "c": 7.123, "beta": 124.17}, "sites": [["Ag", "4b", 0, 0.2253, 0], ["Hg", "2a", 0.4688, 0, 0.4895], ["Ge", "2a", 0.9711, 0, 0.4808], ["Se", "2a", 0.3238, 0, 0.7404], ["S", "2a", 0.8569, 0, 0.7018], ["S", "4b", 0.369, 0.2762, 0.2513]], "relaxed_in": "r²SCAN", "starting_structure": "a calculated one from the Open Quantum Materials Database"}, "values": {"host_band_gap_eV": 1.33, "stable_charges": [2, 0], "further_charges_may_be_stable": true, "transition_levels": [{"charges": "+2/0", "above_valence_band_eV": 0.84, "below_conduction_band_eV": 0.49}]}, "ground_state": {"method": "r²SCAN", "program": "our DFT code", "energy_above_hull_meV_per_atom": 14, "magnetic_order": "none"}, "notes_on_the_results": {"notes": ["Charges from +2 to 0 were calculated, in a supercell of 48 atoms whose images lie 10.8 Å apart. There, at one mean-value k-point, away from Γ, VASP relaxed seven defect structures with PBEsol, and then, with r²SCAN, the best at each charge that the defect held. A relaxation stops, often at its first step in the second functional, once it is predicted to gain under 4 meV more in the first or 8 meV in the second, and that gain is counted. One that runs out of steps may have up to 50 meV left. The size correction (after Kumagai and Oba) uses a static permittivity taken as 10.5 to 16.1 by axis. In our DFT code's perturbation theory with r²SCAN a polar vibration is too near zero in frequency to fix the permittivity, and that vibration is taken as real and very soft. That functional gives this crystal a direct gap of only 0.43 eV, so the permittivity is a rough one, from a coarse k-mesh that avoids the points of high symmetry.", "As the Fermi level rises through the gap, the defect's charge goes from +2 to 0. (+2/0) lies 0.84 eV above the valence-band top and 0.49 eV below the conduction-band bottom. It takes more than one electron at once (negative U), and there the charge +1 lies 0.41 eV higher. No negative state was found to be stable in the gap.", "Counting from the valence-band top, the study from r²SCAN's energies, in HSE06's gap of 1.0 eV, has (+2/0) at 0.50 eV. That puts (+2/0) 0.54 eV below HSE06's conduction-band bottom.", "At a charge of +2, its nearest Ge (at first 2.38 Å away) moves about 0.65 Å outwards, its nearest Hg (at first 2.64 Å away) moves about 0.85 Å outwards, and its 2 nearest Ag (at first 2.70 Å away) move about 0.5 Å outwards. At a charge of 0, its nearest Ge (at first 2.38 Å away) moves about 0.45 Å inwards, its nearest Hg (at first 2.64 Å away) moves about 0.75 Å outwards, and its 2 nearest Ag (at first 2.70 Å away) move about 0.5 Å outwards.", "No run was made at a negative charge, since the search stops where PBEsol shows no level of the defect's own for more electrons, so such a state isn't ruled out. Not every starting structure settled in the search for a distortion that traps an electron at a charge of +2, so a lower state at a charge of +1 may have been missed."]}, "run_times": {"this_property": ["Our DFT code, r²SCAN DFPT permittivity and Born charges with their ground state (8 atoms, 200 k-points, further k-points of its own for the field's response): 87 s on 16 vCPUs (AMD EPYC).", "Our DFT code, RPA@r²SCAN dielectric matrix at one q-point with its ground state (8 atoms, 4 k-points, 797 empty bands, 150 eV screening cutoff): 27 s on 16 vCPUs (AMD EPYC).", "Our DFT code, DD-RSH-CAM single point (8 atoms, 75 k-points): 1.7 min on 16 vCPUs (AMD EPYC).", "Our DFT code, DD-RSH-CAM's screened stand-in single point with band energies (8 atoms, 75 k-points, bands at 2 k-points): 1.8 min on 16 vCPUs (AMD EPYC).", "Our DFT code, r²SCAN single point (8 atoms, 60 k-points): 11 s on 4 vCPUs (AMD EPYC).", "Our DFT code, HSE06 single point with band energies (8 atoms, 75 k-points, bands at 2 k-points): 56 s on 16 vCPUs (AMD EPYC).", "Our DFT code, r²SCAN single point with band energies (8 atoms, 100 k-points, bands at 4 k-points): 14 s on 4 vCPUs (AMD EPYC).", "Our DFT code, r²SCAN DFPT permittivity and Born charges with their ground state (8 atoms, 45 k-points): 1.9 min on 16 vCPUs (AMD EPYC).", "Our DFT code, r²SCAN DFPT Γ-point phonons with their ground state (8 atoms, 45 k-points): 11 min on 16 vCPUs (AMD EPYC).", "pydefect, finite-size charge corrections, 9 runs: 2 to 3 s each on 4 vCPUs, summing to 22 s.", "Its runs, timed or not, include those on the perfect crystal, and the semilocal search for the defect's structures."]}}